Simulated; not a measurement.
{"formula": "K2GdF5", "space_group": "Pnma", "property": "band gap and magnetic moments under pressure", "method": {"name": "r²SCAN, from cells of slightly less and more volume with the shape and atoms relaxed, at 0 K", "program": "dft", "known_error": "In our tests of r²SCAN on nine mostly stiff crystals without moments, the gap's dE/d ln V was on average 1.0 eV from the measured one and its dE/dP 7 meV per GPa, though a soft crystal's error per GPa can be many times that, and those tests say nothing of a magnet's slopes."}, "notes": ["The remaining notes are on the crystal's structure and ground state.", "The gap of a halide in r²SCAN is typically 25 to 35% too narrow, by our tests.", "r²SCAN can choose the wrong magnetic order, or give one to a crystal that really has none."], "caution": "Some of these results are doubtful; see the notes after them.", "structure": {"cell": {"a": 10.749, "b": 7.357, "c": 6.59}, "sites": [["K", "8d", 0.1711, 0.0035, 0.0341], ["Gd", "4c", 0.0034, 0.25, 0.5665], ["F", "4c", 0.0111, 0.25, 0.9037], ["F", "4c", 0.17, 0.25, 0.3652], ["F", "4c", 0.303, 0.25, 0.8344], ["F", "8d", 0.079, 0.5343, 0.6493]], "relaxed_in": "r²SCAN", "starting_structure": "a calculated one from the Materials Project"}, "values": {"gap_slope_with_pressure_meV_per_GPa": 11.9, "gap_slope_with_log_volume_eV": -0.45, "least_direct_gap_slope_with_log_volume_eV": -0.44, "log_moment_slope_with_log_volume": 0.0, "hydrostatic_bulk_modulus_GPa": 38.0}, "ground_state": {"method": "r²SCAN", "program": "dft", "energy_above_hull_meV_per_atom": 0, "band_gap_eV": 6.37, "magnetic_order": "antiferromagnetic", "kind_of_order_is_decided_in_this_method": false}, "notes_on_the_results": {"notes": ["With 2% less and more volume (steps of 0.02 in ln V), and the shape and atoms relaxed, in the same magnetic order, the pressure changes by +0.80 and −0.72 GPa, which is a bulk modulus of 38.0 GPa. Each 1% of volume changes a by 0.44%, b by 0.13% and c by 0.42%.", "The r²SCAN gap changes by +9 meV when squeezed and by −9 meV when stretched, so dE/d ln V is −0.45 eV and dE/dP is 11.9 meV per GPa.", "The gap stays direct, so the least direct gap has nearly the same slope.", "The integral of the spin density's size, which is 0.88 μB per atom, changes by −0.01% when squeezed and by +0.01% when stretched, so d ln m/d ln V is 0.00.", "A slope of under 1 eV in the volume is within the method's error, so even its sign is unsure.", "The remaining notes are on the crystal's structure and ground state.", "The magnetic order is undecided, since the lowest states are too close to rank with confidence."]}, "run_times": {"this_property": ["r²SCAN relaxation in a fixed cell, 6 runs (32 atoms, 90 k-points, spin-polarised): from 68 s (1 step) to 2.6 min (4 steps) on 16 vCPUs, summing to 11 min.", "r²SCAN single point with band energies, 3 runs (32 atoms, 90 k-points, bands at 35 k-points, spin-polarised): 75 to 91 s each on 16 vCPUs, summing to 4.2 min.", "Together these used 4.1 vCPU-hours."]}}